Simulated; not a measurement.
{"formula": "TbHo3S6", "space_group": "P2_1/m", "property": "point defect", "of": {"defect": "Tb on Ho's site", "site": ["Ho", "2e", 0.682, 0.25, 0.0032]}, "method": {"name": "HSE06 supercell at one k-point, with the atoms held where r²SCAN left them after a search in PBEsol, and corrected for its size, with the 4f electrons of Tb held in the core, as many as Tb³⁺ has", "program": "VASP 6.6.1, with our DFT code for the band gap and the permittivities, and pydefect 0.10.1 for the correction", "known_error": "This sort of defect wasn't checked systematically, but donors' levels deeper than 0.1 eV were 0.3 eV from measured ones on average, and anion vacancies' 0.5 eV; any level at which the 4f shell of Tb gains or loses an electron is missing, and so is any charge that needs one."}, "notes": ["An electron that might trap itself beside it wasn't sought. Only the nearest neighbours are listed, so longer bonds may be left out.", "The remaining notes are on the crystal's structure and ground state.", "Tb and Ho are calculated as trivalent, with their 4f electrons held in the core, so those moments and levels are left out. Their PAW files are pslibrary's, regenerated with an added f projector that was set by agreement with VASP.", "The gap in r²SCAN is typically 20 to 30% too narrow, by our tests."], "structure": {"cell": {"a": 10.966, "b": 3.925, "c": 11.233, "beta": 108.77}, "sites": [["Tb", "2e", 0.0452, 0.25, 0.1913], ["Ho", "2e", 0.1611, 0.25, 0.5843], ["Ho", "2e", 0.4343, 0.25, 0.3317], ["Ho", "2e", 0.682, 0.25, 0.0032], ["S", "2e", 0.1122, 0.25, 0.9626], ["S", "2e", 0.3973, 0.25, 0.5623], ["S", "2e", 0.4774, 0.25, 0.1127], ["S", "2e", 0.7433, 0.25, 0.7757], ["S", "2e", 0.8077, 0.25, 0.2509], ["S", "2e", 0.9184, 0.25, 0.5975]], "relaxed_in": "r²SCAN", "starting_structure": "a calculated one from the Alexandria database"}, "values": {"host_band_gap_eV": 1.9, "stable_charges": [0], "transition_levels": []}, "ground_state": {"method": "r²SCAN", "program": "our DFT code", "energy_above_hull_meV_per_atom": 3, "magnetic_order_without_4f_moments": "none"}, "notes_on_the_results": {"notes": ["Charges from +2 to −2 were calculated, in a supercell of 60 atoms whose images lie 11.0 Å apart. There, at one mean-value k-point, away from Γ, VASP relaxed 18 defect structures with PBEsol, and then, with r²SCAN, the best at each charge that the defect held. A relaxation stops, often at its first step in the second functional, once it is predicted to gain under 4 meV more in the first or 8 meV in the second, and that gain is counted. One that runs out of steps may have up to 50 meV left. The size correction (after Kumagai and Oba) uses a static permittivity of 14.6 to 17.7 by axis. Of three sites it is on the one that is lowest at a charge of 0, by 0.05 and 0.07 eV in PBEsol. Its other charges were started only there, and on another site its levels may differ.", "VASP then ran HSE06 on two of the defect's structures and on the perfect cell, with the atoms held. Those are the states that were stable in r²SCAN or might become so, and the hybrid hasn't tested any other charge. The valence-band top is the perfect cell's highest level, moved by r²SCAN's step from its k-point to the true top, and the gap of 1.9 eV is HSE06's by our DFT code. The 4f electrons of Tb and Ho are held in the core, so any band edge, level or trapping that they would bring is left out.", "The defect is neutral at every Fermi level, with no level found in the gap. No positive state was found to be stable in the gap (though the crossing (+2/0) lies only 0.11 eV inside the valence band). No negative state was found to be stable in the gap.", "Counting from the valence-band top, the study from r²SCAN's energies, in the same gap, has no level in the gap.", "At a charge of 0, it has 7 S at 2.69 to 2.94 Å, where Ho had 7 S at 2.67 to 2.92 Å."]}, "run_times": {"this_property": ["Our DFT code, r²SCAN single point (20 atoms, 24 k-points): 16 s on 4 vCPUs (Intel Xeon).", "Our DFT code, HSE06 single point (20 atoms, 48 k-points): 2.0 min on 32 vCPUs (Intel Xeon).", "Our DFT code, r²SCAN single point with band energies (20 atoms, 48 k-points, bands at 4 k-points): 31 s on 4 vCPUs (Intel Xeon).", "Our DFT code, r²SCAN DFPT Γ-point phonons, permittivity and Born charges with their ground state (20 atoms, 48 k-points, 336-point k-mesh for the field's response in a reduced basis): 26 min on 16 vCPUs (Intel Xeon).", "pydefect, finite-size charge corrections, 21 runs: 2 to 4 s each on 4 vCPUs, summing to 48 s.", "Its runs, timed or not, include those on the perfect crystal, and the semilocal search for the defect's structures."]}}